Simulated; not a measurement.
{"formula": "LaAu6", "space_group": "C2/c", "property": "electric field gradients and quadrupole couplings", "method": {"name": "r²SCAN", "program": "dft", "known_error": "These runs use's own PAW data, which differ from the ground state's."}, "notes": ["The gradients are for atoms at rest. Vzz is the tensor's principal value of largest size. A coupling is the size of eQVzz/h, for the isotope's tabulated quadrupole moment Q (Stone, IAEA, INDC(NDS)-0833, 2021). A site's number counts its element's sites in the structure's order.", "Spin–orbit coupling is left out, which can move the gradients at and beside Au. In our tests it moved some heavy elements' by next to nothing, and Bi's in Bi₂Se₃ by over half."], "caution": "Some of these results are doubtful; see the notes after them.", "values": {"sites": {"La": {"Vzz_1e21_V_per_m2": 6.7, "asymmetry": 0.17, "isotope": "139La", "quadrupole_coupling_size_MHz": 33.4, "highest_NQR_line_MHz": 7.14}, "Au1": {"Vzz_1e21_V_per_m2": -14.4, "asymmetry": 0.87, "Vzz_axis": "at 38° to its shortest bond (to Au)", "isotope": "197Au", "quadrupole_coupling_size_MHz": 191, "highest_NQR_line_MHz": 107}, "Au2": {"Vzz_1e21_V_per_m2": 13.0, "asymmetry": 0.7, "Vzz_axis": "at 58° to its shortest bond (to Au)", "isotope": "197Au", "quadrupole_coupling_size_MHz": 171, "highest_NQR_line_MHz": 92.4}, "Au3": {"Vzz_1e21_V_per_m2": -21.6, "asymmetry": 0.62, "Vzz_axis": "at 27° to its shortest bond (to Au)", "isotope": "197Au", "quadrupole_coupling_size_MHz": 285, "highest_NQR_line_MHz": 152}}}, "structure": {"cell": {"a": 7.914, "b": 7.941, "c": 9.083, "beta": 99.6}, "sites": [["La", "4e", 0, 0.19, 0.25], ["Au", "8f", 0.1002, 0.4387, 0.6365], ["Au", "8f", 0.1451, 0.1844, 0.8747], ["Au", "8f", 0.1971, 0.0828, 0.582]], "relaxed_in": "r²SCAN", "starting_structure": "a calculated one from the Open Quantum Materials Database"}, "ground_state": {"method": "r²SCAN", "program": "dft", "energy_above_hull_meV_per_atom": 0, "magnetic_order": "none"}, "notes_on_the_results": {"notes": ["By Löwdin's projections in the DFT code, Au1's d orbitals hold 9.71 electrons, and dxy + dx²−y² − (dxz + dyz)/2 − dz² is +0.01, with z along the axis of Vzz; Au2's d orbitals hold 9.72 electrons, and dxy + dx²−y² − (dxz + dyz)/2 − dz² is 0.00, with z along the axis of Vzz; Au3's d orbitals hold 9.71 electrons, and dxy + dx²−y² − (dxz + dyz)/2 − dz² is 0.00, with z along the axis of Vzz. These counts move charge from anions to cations, so they compare only between sites with like neighbours, and to about 0.03 electron. A positive imbalance makes Vzz more positive, but uneven p orbitals, which aren't counted, often outweigh it.", "The gradient at Au1, Au2 and Au3 is less sure than the known error says. Those of linear gold(I) were 11 to 38% too small, and those of square-planar gold(III) up to 1.9 mm/s off, most of all where the measured one is near zero.", "At La, a coarser mesh of k-points may change the gradient by up to a quarter, or by 0.04 × 10²¹ V/m² where it is small.", "Where the asymmetry is near 1, Vzz's sign and axis say little.", "The remaining notes are on the crystal's structure and ground state.", "Learned potentials relaxed some other structures of this formula and put them higher, and DFT didn't calculate them, so one may still be lower."]}, "run_times": {"this_property": ["r²SCAN single point with electric field gradients (14 atoms, 640 k-points): 45 s on 16 vCPUs (Intel Xeon).", "r²SCAN single point with electric field gradients on a coarser k-mesh as a check (14 atoms, 324 k-points): 1.8 min on 4 vCPUs (Intel Xeon).", "r²SCAN single point (14 atoms, 324 k-points): 29 s on 16 vCPUs (AMD EPYC).", "Together these used 27 vCPU-minutes."]}}